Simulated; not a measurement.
{"formula": "Mg3Ti3In2", "space_group": "Pm", "property": "orbital make-up of the electronic states", "method": {"name": "r²SCAN, with Löwdin's projections of the states", "program": "our DFT code", "known_error": "In our tests on 61 crystals, our DFT code and VASP agreed within 0.05 eV on a centre and 1 point on a share nine times in ten, but another choice of orbitals often changes a share by 10 to 60% of itself, and typically moves a centre by 0.1 eV, or by 0.3 for an early metal's d and 0.7 for a metal's p."}, "notes": ["Our DFT code projects the states on free atoms' orbitals, made orthogonal by Löwdin's method, and our own script averages over energy, so counts and shares are approximate.", "A shell's centre is the mean energy of the middle 80% of its filled states, over all its element's atoms, and its marks are the means around their 10% and 90% points. Its count includes its share of the bonds, so a formally empty shell has one too.", "Energies are from the Fermi level, and states are counted down to −17 eV. A shell may have gaps between its marks, so its centre is a mean and needn't be a level. Weight in a distant band can pull a mark far out, and the centre too.", "Densities of states are of both spins, and are converged to about 5%, except beside narrow peaks and in dips. Those at the Fermi level are averaged over about 0.1 eV, so beside a steep edge they take in its tail.", "The rest of the states lies in shells that aren't named, such as most elements' outer s, or in no orbital, as between the atoms. Most metals' empty p shells aren't projected on, so their neighbours' counts and shares take in part of that weight.", "These states are calculated without spin–orbit coupling, which would split In 5p.", "The remaining notes are on the crystal's structure and ground state.", "r²SCAN can give a metal moments that are too large, or that the real one lacks, and can choose the wrong order."], "caution": "The crystal's structure or ground state is in some doubt; see the notes after the results.", "structure": {"cell": {"a": 6.058, "b": 4.899, "c": 6.09, "beta": 119.1}, "sites": [["Mg", "1a", 0, 0, 0], ["Mg", "1a", -0.0017, 0, 0.4883], ["Mg", "1b", 0.3287, 0.5, 0.6668], ["Ti", "1a", 0.4886, 0, 0.4753], ["Ti", "1b", 0.349, 0.5, 0.1881], ["Ti", "1b", 0.8231, 0.5, 0.1667], ["In", "1a", 0.4985, 0, 0.9958], ["In", "1b", 0.8291, 0.5, 0.6724]], "relaxed_in": "r²SCAN", "starting_structure": "a calculated one from the Open Quantum Materials Database"}, "values": {"filled_shells": {"Ti 3d": {"electrons_per_atom": 3.0, "centre_eV": -1.28, "lower_mark_eV": -3.1, "upper_mark_eV": -0.3}, "In 5s": {"electrons_per_atom": 1.4, "centre_eV": -6.11, "lower_mark_eV": -7.8, "upper_mark_eV": -3.0}, "In 5p": {"electrons_per_atom": 3.2, "centre_eV": -2.49, "lower_mark_eV": -5.0, "upper_mark_eV": -0.8}}, "states_at_the_fermi_level_per_eV_per_atom": 0.46, "mean_states_per_eV_per_atom_in_ranges_from_the_fermi_level": {"−1.5 to 0 eV": 0.74, "−0.3 to 0 eV": 0.51, "0 to 0.3 eV": 0.51, "0 to 1.5 eV": 0.86}, "shares_at_the_fermi_level_percent": {"Ti 3d": 72, "In 5p": 12, "the rest": 15}, "states_at_the_fermi_level_per_eV_per_atom_of_its_element": {"Ti 3d": 0.89, "In 5s": 0.007, "In 5p": 0.22}}, "ground_state": {"method": "r²SCAN", "program": "our DFT code", "energy_above_hull_meV_per_atom": 51, "magnetic_order": "antiferromagnetic", "kind_of_order_is_decided_in_this_method": false}, "notes_on_the_results": {"notes": ["Within 1.5 eV of the Fermi level the density of states, per eV and atom and averaged over about 0.1 eV, is highest (1.17) at −1.20 eV. It stays above half of that from −1.93 to −0.73 eV, which reaches beyond those 1.5 eV. Within 1.5 eV of the Fermi level it is lowest (0.46) at the Fermi level.", "The remaining notes are on the crystal's structure and ground state.", "The magnetic order is undecided, since the lowest states are too close to rank with confidence."]}, "run_times": {"this_property": ["Our DFT code, r²SCAN single point with density of states (16 atoms, 168 k-points, 1,078-point k-mesh for the density of states, spin-polarised): 7.6 min on 16 vCPUs (Intel Xeon)."]}}